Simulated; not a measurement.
{"formula": "Li3PuCl7", "space_group": "Cm", "property": "magnetic ordering temperature, exchange couplings and magnons", "method": {"name": "r²SCAN+U (U = 1 eV on Pu) fit to collinear orders' energies, with a classical Monte Carlo", "program": "The DFT code and UppASD 6.0.2", "known_error": "Our tests had too few crystals with such spins to give its error."}, "notes": ["These values belong to the calculated collinear order, which may well not be the real one, and another order would have others.", "The couplings are from the energies of collinear orders, with the relaxed crystal held. 10 runs were made, in cells of up to 22 atoms. The k-meshes have 18 to 27 points. The order's distortion, which is averaged out of the structure, is left out of these runs too. It lowers the calculated order, so the model can understate that order's stability and its ordering temperature.", "The Curie–Weiss temperature is much rougher than an ordering temperature, and can have the wrong sign where couplings compete.", "With the same couplings, quantum spins S would have mean-field and Curie–Weiss temperatures (S + 1)/S times as large as these classical ones.", "With a U the couplings and magnons may still be too strong. Classical spins order too low, which can hide that in the temperature.", "The remaining notes are on the crystal's structure and ground state.", "An order of f orbitals can distort a crystal far more here than it really does.", "r²SCAN+U can choose the wrong magnetic order, or give one to a crystal that really has none."], "caution": "Some of these results are doubtful; see the notes after them.", "structure": {"cell": {"a": 11.905, "b": 7.602, "c": 8.706, "beta": 134.04}, "sites": [["Li", "2a", 0, 0, 0], ["Li", "4b", 0.0056, 0.264, 0.6172], ["Pu", "2a", 0.5141, 0, 0.1071], ["Cl", "2a", 0.4651, 0, 0.7602], ["Cl", "2a", 0.5416, 0, 0.4335], ["Cl", "2a", 0.9755, 0, 0.7124], ["Cl", "4b", 0.2061, 0.2386, 0.2479], ["Cl", "4b", 0.3152, 0.2604, 0.9299]], "relaxed_in": "r²SCAN+U (U = 1 eV on Pu)", "starting_structure": "a calculated one from the Alexandria database"}, "values": {"curie_temperature_K": null}, "ground_state": {"method": "r²SCAN+U", "program": "dft", "energy_above_hull_meV_per_atom": 41, "magnetic_order": "ferromagnetic", "kind_of_order_is_decided_in_this_method": false}, "notes_on_the_results": {"notes": ["Because of the f moments of Pu, none of the figures below is given as a value.", "They are fitted to E = −Σ J e·e over pairs of unit vectors, so a positive J favours parallel spins. There are 5 couplings, out to 8.7 Å, which take in those of longer bonds. They have as many terms as there are energies, so nothing tests the fit. The spins are Pu 4.0 μB, by the orders' net moments. Spin–orbit coupling is left out, and the functional describes the f moments of Pu badly, so what follows may be far from the truth.", "The chief couplings in meV, each with the first atom's number of such neighbours: Pu–Pu +0.04 (4 at 7.06 Å), +0.03 (4 at 7.32 Å), +0.11 (2 at 7.60 Å), −0.07 (2 at 8.57 Å), +0.15 (2 at 8.71 Å).", "All of one atom's couplings add up to: Pu +0.67 meV.", "Cooled in UppASD, the model ends in a spiral with a period of about 26 Å, 0.03 meV per spin below this order. That gain is 9.0% of the cooled state's energy. In that state the Pu–Pu pairs at 7.06 Å that are parallel in this order have a mean cosine of +0.50, and the Pu–Pu pairs at 8.57 Å that are parallel in this order have a mean cosine of −0.50.", "In a classical Monte Carlo (UppASD) the cooled state orders at 1.9 K, against 2.8 K in mean field. That state isn't the collinear order that was calculated. The order's stiffness depends on distant couplings, which stand in for all longer ones, so the Monte Carlo's figure is rough. The Curie–Weiss temperature is +2.6 K for these classical spins.", "The remaining notes are on the crystal's structure and ground state.", "The crystal's relaxation moved far from the starting structure.", "The ground state's moments on plutonium are the spins alone, without the orbital moments that spin–orbit coupling brings. The real moments on plutonium, and their order, may be quite different, or they may vanish.", "The magnetic order is undecided, since the lowest states are too close to rank with confidence. The spins lie 7.0 Å or more apart and hardly couple, so they would be paramagnetic at all but the lowest temperatures.", "An order of the f orbitals strains the crystal by up to 1.2% and shifts atoms by up to 0.05 Å, which is averaged out in the structure that is given."]}, "run_times": {"this_property": ["r²SCAN+U single point, 4 runs (22 atoms, 18 k-points, spin-polarised): 84 s to 2.4 min each on 4 vCPUs (AMD EPYC), summing to 7.6 min.", "r²SCAN+U single point, 6 runs (22 atoms, spin-polarised): from 50 s (18 k-points) to 3.0 min (3×3×3 k-mesh) on 16 vCPUs (Intel Xeon), summing to 9.8 min.", "UppASD, classical Heisenberg Monte Carlo temperature scan with the model's ground state (1 spin and 7 couplings per cell, supercells of some thousands of spins): 33 s on 16 vCPUs (AMD EPYC).", "Together these used 3.3 vCPU-hours."]}}